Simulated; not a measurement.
{"defect": "a vacancy of O", "passivant": "Cl", "place": "0.3 Å into the amorphous HfO₂ from interface 1, amorphous HfO₂ under amorphous SiO₂", "stack": "amorphous HfO₂ on amorphous SiO₂", "series": ["the passivants of one O vacancy (at O71, a vacancy of O) in a stack of amorphous HfO₂ on amorphous SiO₂, by the passivant"], "model": "The clean cell has 225 atoms and is 11.0 × 11.0 Å in the plane. It repeats 12 Å of amorphous HfO₂ and 12 Å of amorphous SiO₂, with no vacuum. The periodic stack has 12 Å of amorphous HfO₂ and 12 Å of amorphous SiO₂, with two abrupt interfaces and no hydrogen. Both glasses were melted and quenched together, with walls to keep their cations from mixing, on the learned potential NEP89, and then annealed on the learned potential PET-MAD, while a restraint kept the layers from polarising along the normal. This one was chosen from 12 that r²SCAN relaxed, by their energies, gaps, built-in fields and odd coordinations. r²SCAN aged it by keeping whichever of 441 local disturbances lowered it, and relaxed its atoms and its period at a fixed area. It is one model of many possible local structures.", "method": "Plane-wave PAW DFT in our DFT code, with waves that fade out about a cutoff of 510 eV and end at 561, the one k-point (¼, ¼, ¼) and 0.01 eV of Gaussian smearing. The meta-GGA r²SCAN and the screened hybrid HSE06 each relaxed all the atoms, at a fixed lattice. The learned potential PET-MAD, which knows no charge, relaxed 74 starts of the bare defect and 46 with the passivant, and proposed their forms. Rough neutral single points, and then the relaxed states' orbitals, suggested which charges could be stable with the Fermi level between about -0.8 and 6.6 eV on HSE06's scale below. No charge past ±4 was tried, nor past ±2 in a cell that differs from the clean one only by an O atom or an added H. r²SCAN relaxed the likeliest forms, and any that were built by rule, with the charge +2, +1, 0 or −1 when bare and +1, 0 or −1 with the passivant. In each charge that the bare defect or the passivated one held, it also relaxed any new form among the lowest two that another learned potential found from those forms and 32 or more distortions. For the bare and the passivated defect that search had two rounds, whose starts and forms are counted together, repeats included. The second had more and other distortions, and handed up to twice as many forms to r²SCAN. HSE06 relaxed the lowest of them, and further starts. Each charge's lowest state was then solved again with a free spin and a search for lower electronic states. A charge counts only if it stays at the defect, and its periodic images are removed by this study's own solution of Komsa and Pasquarello's model for layered dielectrics. The single points are only of the charges that HSE06 holds. So small a cell can't show a shallow level. A layer's band edges are calculated apart, in the same functional on a k-mesh, and lined up by the potential at its inner atoms. They are the bulk material's, and lack a thin layer's confinement, though a monolayer's are those of the lone sheet. A crystal's have r²SCAN's shift from spin–orbit coupling, which nothing else has, and a glass's lie in the tails of its bands. No energy has vibrations or temperature.", "known_errors": "Against 10 measured activation energies of H₂'s reaction with dangling bonds and of the H's loss, with zero-point terms, HSE06 was 0.35 eV off on average (16% of their size). That missed our marks, but beat predicting no change between like cases. The others' mean misses were: HISS 0.36 eV (17%), r²SCAN 0.39 eV (18%). At the Si and Ge of a channel, its barriers counted from H₂ in the gas were on average 0.33 eV too low (21%), and its energies to free an H atom 0.48 eV too high (18%). Some of the measured barriers count from H₂ dissolved in the oxide, which could move that first error by 0.1 eV (6%) either way. Those are all in Si, SiGe, SiC or SiO₂, and no other material's, passivant's or step's energy was checked. r²SCAN's anharmonic X–H stretches were on average 2.6% from 12 measured ones, some of them on free surfaces. That failed our check, as it did no better between like cases than predicting no change. Against 10 measured levels of dangling bonds at Si and SiC under SiO₂, HSE06 was 0.58 eV off on average (28% of the gap). That failed our check, as it did no better between like cases than predicting no change. On Si its +1/0 levels were on average 0.31 eV too low (28%), and its 0/−1 levels 0.13 eV too high (12%). On SiC those of a C adatom over a second-layer C, which may not be the measured centre, were 2.01 eV too high (62%). Against 46 measured levels of main-group defects in bulk crystals, placed in the middle of such stacks' channels, HSE06 gave a value for 43, and was 0.13 eV off on average (7% of the gap). That missed our marks, but beat predicting no change between like cases. Against 24 measured levels of transition metals placed likewise, HSE06 was 0.18 eV off on average (13% of the gap). That passed our check. Against 9 measured levels in insulators, which are less surely assigned, HSE06 gave a value for 7, and was 0.54 eV off on average (8% of the insulator's calculated gap), mostly too low. That missed our marks, but beat predicting no change between like cases. Against 36 measured valence offsets at insulators, HSE06 was 0.73 eV off on average (36% of their size), mostly too low. That missed our marks, but beat predicting no change between like cases. HSE06's isotropic hyperfine couplings were a median of 22% from 9 measured ones. That missed our marks, but beat predicting no change between like cases. This stack's HSE06 barrier for holes from amorphous HfO₂ into amorphous SiO₂, as a mean over its interfaces, is 0.37 eV (36%) under the median of 2 laboratories' measurements. A 4×4 k-mesh moved r²SCAN's formation energies of seven defects by up to 0.03 eV (about 1%) in a stack on Si that is 12 Å wide, and a Si vacancy's by 0.18 eV (about 5%) in one of 11 Å. The search for forms had one round unless the method says two, and it can miss a lower one, above all in a glass. After one round, a harder search put some charge over 0.1 eV lower in r²SCAN in 18 of 70 random defects, by 0.55 eV on average (19% of those formation energies) and up to 1.3. After two, a third round did so in 8 of 50 others, by 0.47 eV on average (23% of those formation energies) and up to 1.0. A state with fewer than two unpaired electrons had our DFT code's light search for lower electronic states, and its standard one lowered none of 180 such states. In 139 defects, VASP's r²SCAN levels on the same structures differed by 0.02 eV on average (0.8% of the first layer's HSE06 gap). In 73 cases drawn at random, a wider search from another seed found a passivated form over 0.1 eV lower in r²SCAN for 21, by up to 3.44 eV (74% of its binding energy). In 69 cases, VASP's r²SCAN binding energy on the same structures differed by 0.03 eV on average (0.5%).", "notes": ["Bare: No vacancy was annealed. An ionic glass can close up around an ionised one, so charge +2 may reach lower forms, which would raise its levels. In two bulk cells of amorphous IGZO, anneals gained 0.5 to 0.9 eV, though much of that may have been the glass's own ageing.", "With the passivant: In charge 0 the atoms ended in different forms in HSE06 and r²SCAN, so part of their difference is one of structure."], "conventions": "Edges, levels and orbitals count from each functional's own valence edge of amorphous HfO₂, where that layer comes nearest to the bare defect. A built-in field makes that edge vary with depth, which moves any energy that changes the charge. A binding energy is what it takes to remove the passivant, and a reaction energy is negative where passivation gives energy off. An energy at an edge or at mid-gap has the Fermi level there in amorphous HfO₂, and each defect in its lowest held charge. Atoms keep their numbers in the clean stack, added ones follow those, and z runs across the layers. Each near atom is at its periodic image nearest the defect, so a bond may cross the cell's edge. An IAO charge is an atom's charge in our DFT code's intrinsic atomic orbitals.", "band_edges_eV": {"HSE06": {"amorphous HfO₂": {"valence": 0.0, "conduction": 5.55}, "amorphous SiO₂": {"valence": -0.83, "conduction": 6.64}}, "HISS": {"amorphous HfO₂": {"valence": 0.0, "conduction": 6.36}, "amorphous SiO₂": {"valence": -0.94, "conduction": 7.61}}, "TASK": {"amorphous HfO₂": {"valence": 0.0, "conduction": 5.32}, "amorphous SiO₂": {"valence": -0.85, "conduction": 7.65}}, "r²SCAN": {"amorphous HfO₂": {"valence": 0.0, "conduction": 4.44}, "amorphous SiO₂": {"valence": -0.75, "conduction": 5.62}}}, "binding_energy_eV": {"against a free Cl atom": {"with both in charge +1": {"HSE06": 4.21, "HISS": 4.34, "r²SCAN": 4.45}, "with both in charge 0": {"HSE06": 1.63, "HISS": 1.72, "r²SCAN": 2.0}, "at the valence edge": {"r²SCAN": 1.34}, "at mid-gap": {"HSE06": 3.0, "HISS": 2.98, "r²SCAN": 3.56}}}, "reaction_energy_at_mid-gap_eV": {"exchanging atoms with Cl₂ molecules": {"HSE06": -1.69, "HISS": -1.78, "r²SCAN": -2.26}, "from HCl, giving off 1/2 H₂": {"r²SCAN": -1.3}}, "effect on the gap of amorphous HfO₂": {"bare, it has a deep level in the gap; with the passivant, it has a deep level in the gap": ["HSE06", "HISS", "TASK", "r²SCAN"]}, "lowest_held_charges_as_the_Fermi_level_rises_through_that_gap": {"passivated": {"HSE06": ["+1", "−1"], "HISS": ["+1", "−1"], "TASK": ["+1", "−1"], "r²SCAN": ["+1", "−1"]}}, "charge_transition_levels_eV": {"bare": {"+2/+1, which are never the lowest together in HSE06": {"HSE06": 3.99, "HISS": 4.53, "TASK": 3.81, "r²SCAN": 3.11}, "+2/0": {"HSE06": 3.16, "HISS": 3.73, "TASK": 2.87, "r²SCAN": 2.38}, "+1/0, which are never the lowest together in HSE06": {"HSE06": 2.33, "HISS": 2.93, "TASK": 1.93, "r²SCAN": 1.65}}, "passivated": {"+1/0, which are never the lowest together in HSE06": {"HSE06": 4.92, "HISS": 5.54, "TASK": 4.72, "r²SCAN": 4.1}, "+1/−1": {"HSE06": 3.87, "HISS": 4.49, "TASK": 3.43, "r²SCAN": 3.07}, "0/−1, which are never the lowest together in HSE06": {"HSE06": 2.83, "HISS": 3.44, "TASK": 2.14, "r²SCAN": 2.04}}}, "agreement_of_the_functionals": {"spread_of_the_binding_energy_at_mid-gap": "0.58 eV, or 19% of HSE06's binding energy", "all_give_the_reaction_with_the_elements_one_sign": true}, "bare_at_mid-gap_in_HSE06": [{"charge": "+2", "net_spin_moment_mu_B": 0, "atoms": [{"atom": "Si131", "bonds_angstrom": {"O61": 1.587, "O83": 1.614, "O76": 1.637, "O209": 1.707}, "bond_angles_degrees": [88.8, 109.0, 111.6, 111.7, 114.9, 119.1], "iao_charge": 1.8, "iao_charge_in_the_clean_stack": 1.78}, {"atom": "Hf19", "bonds_angstrom": {"O100": 1.929, "O43": 1.95, "O47": 2.061, "O198": 2.067, "O209": 2.132}, "iao_charge": 1.58, "iao_charge_in_the_clean_stack": 1.55}, {"atom": "Hf10", "bonds_angstrom": {"O179": 1.916, "O177": 2.047, "O91": 2.052, "O215": 2.063, "O195": 2.161}, "iao_charge": 1.6, "iao_charge_in_the_clean_stack": 1.6}, {"atom": "O220", "bonds_angstrom": {"Hf17": 2.021, "Hf8": 2.079, "Hf25": 2.121}, "bond_angles_degrees": [109.6, 112.6, 122.4], "iao_charge": -0.77, "iao_charge_in_the_clean_stack": -0.79}, {"atom": "Hf11", "bonds_angstrom": {"O181": 1.987, "O84": 2.048, "O194": 2.132, "O163": 2.166, "O204": 2.167, "O65": 2.178}, "iao_charge": 1.6, "iao_charge_in_the_clean_stack": 1.6}, {"atom": "O69", "bonds_angstrom": {"Hf8": 2.096, "Hf20": 2.098, "Hf34": 2.117}, "bond_angles_degrees": [98.2, 103.2, 114.3], "iao_charge": -0.78, "iao_charge_in_the_clean_stack": -0.83}, {"atom": "Hf20", "bonds_angstrom": {"O106": 2.071, "O222": 2.094, "O69": 2.098, "O195": 2.125, "O109": 2.127, "O91": 2.136}, "iao_charge": 1.56, "iao_charge_in_the_clean_stack": 1.57}, {"atom": "O50", "bonds_angstrom": {"Hf40": 2.009, "Hf34": 2.058, "Hf14": 2.277}, "bond_angles_degrees": [92.4, 108.8, 147.5], "iao_charge": -0.77, "iao_charge_in_the_clean_stack": -0.78}], "distances_across_the_defect_angstrom": {"Si131–Hf19": 3.55}, "new_bonds_angstrom": {"Hf14–O50": 2.28, "Hf39–O105": 2.67, "Si131–O209": 1.71}, "broken_bonds_angstrom": {"Hf10–O220": 2.95, "Hf11–O69": 3.14, "Hf20–O50": 2.97, "Hf28–O89": 2.99, "Hf35–O43": 2.98}, "largest_move_of_a_host_atom_angstrom": {"within 5 Å": 1.68, "beyond": 0.57}, "included_correction_for_periodic_images_eV": 0.28}], "passivated_in_HSE06": [{"charge": "+1", "net_spin_moment_mu_B": 0, "atoms": [{"atom": "Cl226", "bonds_angstrom": {"Si131": 2.073, "Hf19": 2.67}, "bond_angles_degrees": [104.0], "iao_charge": -0.18}], "new_bonds_angstrom": {"Hf19–Cl226": 2.67, "Si131–Cl226": 2.07}, "largest_move_of_a_host_atom_angstrom": {"within 5 Å": 0.57, "beyond": 0.28}, "included_correction_for_periodic_images_eV": 0.06, "near_atoms_angstrom": {"Cl226": [-0.09, 0.03, 0.05], "Si131": [-0.67, 1.1, 1.73], "Hf19": [1.54, 1.7, -1.25], "O100": [0.78, 0.43, -2.69], "O177": [0.86, -2.42, -1.24], "O61": [-1.3, -0.05, 2.62], "O83": [-1.71, 2.14, 1.06], "O209": [2.21, 1.87, 0.56], "O88": [0.56, -1.88, 2.26], "O76": [0.51, 1.89, 2.45], "O91": [-2.05, -1.48, -1.93], "O193": [-2.0, 1.5, -2.23], "Si148": [2.08, 1.58, 2.13], "Hf8": [-1.19, -0.05, -3.19], "O47": [0.11, 3.18, -1.43], "O48": [2.34, 0.08, 2.59], "Si136": [2.18, -1.5, 2.36]}}, {"charge": "0", "net_spin_moment_mu_B": 1, "atoms": [{"atom": "Cl226", "bonds_angstrom": {"Si131": 2.058, "Hf19": 2.674}, "bond_angles_degrees": [103.4], "iao_charge": -0.17}, {"atom": "Hf19", "bonds_angstrom": {"O209": 1.965, "O43": 2.078, "O100": 2.082, "O47": 2.128, "O198": 2.267, "Cl226": 2.674}, "iao_charge": 1.2, "iao_charge_in_the_clean_stack": 1.55}], "new_bonds_angstrom": {"Hf19–Cl226": 2.67, "Si131–Cl226": 2.06}, "largest_move_of_a_host_atom_angstrom": {"within 5 Å": 0.52, "beyond": 0.25}, "hirshfeld_spins": {"Hf19": 0.48, "Hf14": 0.19}, "hyperfine_couplings_MHz": [{"atom": "Hf19", "isotope": "Hf-177", "isotropic": -37.8, "principal_values": [-59.0, -27.8, -26.7]}, {"atom": "Hf14", "isotope": "Hf-177", "isotropic": -20.3, "principal_values": [-33.7, -21.8, -5.5]}, {"atom": "O43", "isotope": "O-17", "isotropic": 6.2, "principal_values": [-4.8, 10.7, 12.8]}, {"atom": "O198", "isotope": "O-17", "isotropic": -4.7, "principal_values": [-12.8, -1.6, 0.2]}], "localised_orbitals": [{"eV": 4.19, "spin": "up", "filling": 1.0, "share_on_the_near_atoms": 0.55, "largest_shares": {"Hf19": 0.41, "Hf14": 0.14, "O43": 0.08, "O198": 0.07}}], "included_correction_for_periodic_images_eV": -0.01}, {"charge": "−1", "net_spin_moment_mu_B": 0, "atoms": [{"atom": "Cl226", "bonds_angstrom": {"Hf19": 2.496, "Hf25": 2.785, "Hf8": 2.827}, "bond_angles_degrees": [74.0, 84.6, 84.9], "iao_charge": -0.25}, {"atom": "Hf9", "bonds_angstrom": {"O160": 2.033, "O56": 2.041, "O163": 2.089, "O184": 2.096, "O113": 2.273, "O100": 2.274}, "iao_charge": 1.61, "iao_charge_in_the_clean_stack": 1.58}, {"atom": "O204", "bonds_angstrom": {"Hf12": 2.035, "Hf13": 2.063, "Hf11": 2.191}, "bond_angles_degrees": [91.3, 130.7, 135.8], "iao_charge": -0.77, "iao_charge_in_the_clean_stack": -0.78}, {"atom": "Hf11", "bonds_angstrom": {"O181": 2.003, "O84": 2.047, "O163": 2.076, "O194": 2.149, "O204": 2.191, "O65": 2.242}, "iao_charge": 1.6, "iao_charge_in_the_clean_stack": 1.6}, {"atom": "O69", "bonds_angstrom": {"Hf8": 2.125, "Hf34": 2.145, "Hf20": 2.147}, "bond_angles_degrees": [96.3, 103.3, 103.3], "iao_charge": -0.8, "iao_charge_in_the_clean_stack": -0.83}, {"atom": "Hf28", "bonds_angstrom": {"O115": 2.025, "O75": 2.028, "O216": 2.035, "O183": 2.038, "O92": 2.099, "O212": 2.346}, "iao_charge": 1.59, "iao_charge_in_the_clean_stack": 1.59}, {"atom": "O89", "bonds_angstrom": {"Hf26": 1.989, "Hf2": 2.187, "Hf31": 2.211}, "bond_angles_degrees": [90.1, 109.0, 152.4], "iao_charge": -0.78, "iao_charge_in_the_clean_stack": -0.8}, {"atom": "Hf35", "bonds_angstrom": {"O108": 1.971, "O171": 1.977, "O79": 2.009, "O160": 2.043, "O224": 2.091}, "iao_charge": 1.51, "iao_charge_in_the_clean_stack": 1.5}], "new_bonds_angstrom": {"Hf8–Cl226": 2.83, "Hf9–O100": 2.27, "Hf19–O83": 2.28, "Hf19–Cl226": 2.5, "Hf25–Cl226": 2.79, "Hf39–O105": 2.43, "Si131–Si134": 2.26}, "broken_bonds_angstrom": {"Hf9–O204": 3.06, "Hf11–O69": 2.92, "Hf28–O89": 3.07, "Hf35–O43": 2.94, "O83–Si134": 3.16}, "largest_move_of_a_host_atom_angstrom": {"within 5 Å": 1.39, "beyond": 0.41}, "included_correction_for_periodic_images_eV": 0.07}], "higher_forms_with_the_passivant": {"charge +1": {"r²SCAN": [{"eV_higher": 0.54, "net_spin_moment_mu_B": 0, "new_bonds_angstrom": {"Hf8–Cl226": 2.71, "Hf9–O100": 2.53, "Hf14–O50": 2.21, "Hf19–Cl226": 2.53, "Hf39–O105": 2.4, "Si131–O209": 1.74}, "broken_bonds_angstrom": {"Hf9–O204": 3.04, "Hf10–O220": 2.92, "Hf11–O69": 3.23, "Hf20–O50": 3.16, "Hf28–O89": 3.1, "Hf35–O43": 3.15}}]}, "charge 0": {"r²SCAN": [{"eV_higher": 0.18, "net_spin_moment_mu_B": 1, "new_bonds_angstrom": {"Hf8–Cl226": 2.8, "Hf9–O100": 2.7, "Hf19–Cl226": 2.47}}]}, "charge −1": {"r²SCAN": [{"eV_higher": 0.77, "net_spin_moment_mu_B": 0, "new_bonds_angstrom": {"Hf8–Cl226": 2.61, "Hf9–O100": 2.13, "Hf14–O50": 2.28, "Hf19–Cl226": 2.46, "Hf25–Cl226": 2.97, "Hf39–O105": 2.37}, "broken_bonds_angstrom": {"Hf9–O204": 3.12, "Hf11–O69": 3.19, "Hf20–O50": 3.07, "Hf28–O89": 3.08, "Hf35–O43": 3.06}}]}}, "run_times": ["r²SCAN relaxation in our DFT code, 34 runs (224 to 225 atoms): 96 to 1,041 s each on 16 vCPUs (AMD EPYC, AMD EPYC 9R45, Intel Xeon, Intel Xeon 6975P-C).", "search of the defect's forms with the learned potential PET-MAD, 4 runs (224 to 225 atoms): 178 to 383 s each on 16 vCPUs (AMD EPYC, Intel Xeon).", "r²SCAN single point with a search for lower states in our DFT code, 7 runs (224 to 225 atoms): 202 to 419 s each on 16 vCPUs (AMD EPYC).", "r²SCAN rough single points on the proposed forms in our DFT code, 7 runs (224 to 225 atoms): 49 to 376 s each on 16 vCPUs (AMD EPYC, Intel Xeon, Intel Xeon 6975P-C, Intel Xeon Platinum 8488C).", "relaxations with a learned potential, and not DFT, 12 runs (224 to 225 atoms): 7 to 11 s each on one shared H100.", "HSE06 relaxation in our DFT code, 6 runs (224 to 225 atoms): 401 to 1,189 s each on 16 vCPUs (AMD EPYC, Intel Xeon).", "HSE06 single point with a search for lower states in our DFT code (225 atoms): 48 s on one H200.", "HSE06 relaxation in our DFT code, 3 runs (224 to 225 atoms): 733 to 945 s each on 32 vCPUs (AMD EPYC).", "HSE06 relaxation in our DFT code (224 atoms): 73 s on one H200.", "HSE06 single point with a search for lower states in our DFT code, 6 runs (224 to 225 atoms): 896 to 1,534 s each on 32 vCPUs (AMD EPYC, Intel Xeon).", "HISS single point with a search for lower states in our DFT code, 4 runs (224 to 225 atoms): 58 to 81 s each on one H200.", "TASK single point with a search for lower states in our DFT code, 7 runs (224 to 225 atoms): 191 to 891 s each on 16 vCPUs (AMD EPYC, Intel Xeon).", "HISS single point with a search for lower states in our DFT code, 3 runs (225 atoms): 1,870 to 3,089 s each on 32 vCPUs (Intel Xeon)."]}